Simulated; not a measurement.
{"material": "amorphous Ta₆₃Zr₃₇ oxide", "family": "optical oxide films and glasses", "design": {"base": "Ta", "second": "Zr", "second_percent": 37, "third": null, "third_percent": 0, "fourth": null, "fourth_percent": 0}, "nominal_atomic_percent": {"O": 69.83, "Ta": 19.0, "Zr": 11.16}, "method": "One cell of this glass, which learned potentials quenched from the melt and DFT then relaxed. One cell's values scatter about the glass's. Springs kept the hot anions from pairing. So fast a quench leaves more disorder than a real glass has, and the composition may really crystallise or unmix. VASP then calculated the cells in r²SCAN+rVV10 at one k-point, without spin. A cell counts as relaxed if no force is over 0.15 eV/Å. A learned potential proposes how the ions follow a strain or a field, and directions in which it slides are pinned. That can leave one cell's modulus a fifth too high. The moduli are Voigt's averages, an upper bound. Neighbours are counted within 1.32 times the cation's usual distance to its three nearest anions, and their means are over the cations. The mean bond length averages each kind of bond's median. The formation energy is from the elements' crystals and molecules, whose runs had their own cutoff and k-meshes, with no correction. The electrons' responses are plain r²SCAN's. The spectrum is of independent electrons on a finer mesh, with the empty bands raised by HSE06's shift. Tauc's line is fitted where α is 30,000 to 200,000 per cm, and no gap is given where it ends well below the cells' lowest transitions. The index is at 633 nm, from ε∞ in a finite field, with that spectrum's dispersion.", "check_against_measurements": {"summary": "Against measurements on dense films and bulk glasses of oxides and oxynitrides, this method's mean error, and its root-mean-square error in a change, were: density 1% low and 5% (45 cases); Young's modulus 18% low and 21% (29 cases); index 1% high and 3% (34 cases); dielectric constant κ 3% low and 37% (76 cases); Tauc gap 13% low and 23% (31 cases, and 1 with no value). Over amorphous materials of all sorts, they were 1% high and 2% for 50 bond lengths, and 1% high and 13% for 53 coordination numbers. No formation energy or thermal conductivity was compared.", "properties": {"density": {"bar": "met", "least_change_taken_as_resolved": "12%"}, "Young's modulus": {"bar": "missed, with an error in a change of 21% (23% among films), against a bar of 11% and 64% for predicting no change", "least_change_taken_as_resolved": "26%"}, "refractive index": {"bar": "missed, with an error in a change of 4.1% among films, against a bar of 3.5% and 19% for predicting no change", "least_change_taken_as_resolved": "7%"}, "dielectric constant κ": {"bar": "missed, with an error in a change of 37% (45% among films), against a bar of 15% and 90% for predicting no change", "least_change_taken_as_resolved": "57%"}, "Tauc gap": {"bar": "missed, with an error in a change of 23%, against a bar of 9% and 39% for predicting no change", "least_change_taken_as_resolved": "26%"}, "mean bond length": {"bar": "missed, with an error in a change of 2.7% among films, against a bar of 2% and 22% for predicting no change", "least_change_taken_as_resolved": "4%"}, "mean coordination number": {"bar": "missed, with an error in a change of 13% (15% among films), against a bar of 10% and 69% for predicting no change", "least_change_taken_as_resolved": "17%"}}}, "known_limit": "In the comparison with measurements, five of nine films with much La or Zr had a calculated κ of 1.6 to 1.8 times the measured one, though two of LaLuO₃ had a third too little. So a rise in κ that comes from adding either may not be real.", "atoms_in_the_cell": {"O": 72, "Ta": 20, "Zr": 11}, "density_g_per_cm3": 6.951, "youngs_modulus_gpa": 80.147, "mean_coordination": 5.871, "mean_bond_length_angstrom": 2.033, "formation_energy_ev_per_atom": -3.207, "static_dielectric_constant": 21.67, "refractive_index": 2.132, "tauc_gap_ev": 4.657, "bulk_modulus_gpa": 67.155, "shear_modulus_gpa": 30.8, "electronic_dielectric_constant": 4.365, "hse06_gap_between_levels_at_gamma_ev": 4.55, "failures": [], "structure_from_the_learned_potential": {"cubic_cell_side_angstrom": 11.212, "positions_angstrom": {"O": [[1.534, 3.02, 7.653], [4.358, 9.751, 8.691], [1.309, 4.365, 1.266], [1.58, 2.629, 10.779], [1.379, 0.238, 1.314], [4.941, 1.329, 3.742], [6.558, 7.692, 6.141], [2.143, 7.216, 8.126], [6.722, 3.152, 5.308], [4.462, 10.938, 0.064], [7.295, 0.633, 0.723], [7.83, 0.788, 8.853], [6.869, 9.641, 9.971], [9.553, 7.586, 5.757], [3.568, 9.904, 6.295], [3.513, 6.144, 3.452], [9.663, 9.966, 9.248], [5.761, 3.213, 1.233], [0.836, 5.378, 9.941], [10.385, 6.644, 2.027], [9.788, 1.615, 5.118], [3.702, 1.874, 6.29], [4.968, 7.337, 8.375], [6.44, 10.146, 7.091], [6.028, 5.037, 3.392], [7.518, 7.051, 3.783], [0.713, 5.304, 3.611], [7.461, 3.124, 10.21], [7.948, 5.326, 5.816], [1.859, 8.601, 4.408], [9.248, 10.504, 6.783], [11.042, 7.669, 10.308], [11.212, 9.3, 1.299], [2.385, 5.433, 6.041], [10.421, 3.917, 6.062], [9.4, 4.69, 3.483], [3.275, 5.848, 0.415], [8.591, 6.906, 10.666], [1.546, 2.907, 4.896], [7.799, 9.076, 1.16], [5.506, 3.267, 8.415], [10.449, 1.671, 8.079], [5.457, 8.167, 0.31], [9.888, 4.787, 0.409], [5.879, 10.161, 2.334], [9.796, 4.069, 9.169], [4.098, 7.473, 5.96], [8.157, 3.01, 7.414], [9.609, 1.705, 10.957], [9.236, 8.591, 3.037], [3.167, 0.957, 9.055], [2.81, 8.731, 1.848], [0.847, 0.477, 6.378], [9.8, 6.459, 8.141], [2.605, 8.628, 10.344], [1.246, 10.402, 9.421], [9.42, 0.178, 2.548], [5.932, 5.569, 10.722], [7.947, 2.531, 2.929], [2.365, 0.007, 4.153], [2.531, 2.29, 2.547], [7.747, 8.157, 8.325], [5.055, 5.135, 6.419], [0.011, 10.155, 4.335], [7.586, 10.095, 4.413], [3.185, 4.816, 8.71], [5.394, 7.926, 3.203], [3.912, 3.293, 10.423], [10.662, 2.629, 2.029], [0.79, 9.216, 7.261], [7.17, 5.618, 8.232], [3.9, 3.627, 4.141]], "Ta": [[2.404, 4.875, 4.296], [8.958, 2.363, 9.239], [3.588, 6.168, 7.415], [3.292, 1.701, 4.442], [10.785, 4.695, 2.03], [1.175, 8.397, 9.208], [5.055, 8.86, 7.034], [1.778, 9.924, 5.642], [7.194, 8.897, 3.076], [8.306, 6.869, 6.997], [3.258, 10.509, 9.892], [0.343, 2.474, 6.355], [1.222, 2.064, 1.31], [8.8, 1.512, 1.536], [6.648, 4.104, 7.135], [5.759, 3.745, 10.69], [10.135, 5.754, 9.882], [2.333, 4.531, 10.712], [7.944, 10.217, 8.349], [6.215, 10.275, 0.515]], "Zr": [[3.46, 2.658, 8.139], [8.759, 3.379, 4.978], [9.463, 10.868, 4.707], [1.351, 9.827, 2.625], [10.945, 10.923, 8.027], [9.706, 8.225, 0.922], [5.883, 3.114, 3.287], [9.454, 6.775, 3.962], [6.646, 7.339, 9.961], [4.068, 7.34, 1.665], [5.593, 6.462, 4.655]]}}, "structure_relaxed_by_dft": {"cubic_cell_side_angstrom": 11.132, "positions_angstrom": {"O": [[1.506, 3.043, 7.582], [4.234, 9.675, 8.675], [1.343, 4.333, 1.364], [1.45, 2.74, 10.628], [1.545, 0.209, 1.028], [4.915, 1.292, 3.733], [6.567, 7.675, 6.123], [2.123, 7.157, 7.98], [6.649, 3.106, 5.276], [4.41, 10.88, 0.114], [7.239, 0.622, 0.705], [7.732, 0.838, 8.807], [6.78, 9.571, 9.904], [9.54, 7.525, 5.735], [3.514, 9.843, 6.242], [3.435, 6.105, 3.411], [9.563, 9.959, 9.251], [5.718, 3.098, 1.202], [0.845, 5.505, 9.915], [10.347, 6.606, 1.873], [9.719, 1.61, 5.086], [3.666, 1.888, 6.272], [4.935, 7.269, 8.319], [6.354, 10.116, 7.061], [5.994, 5.01, 3.28], [7.614, 6.968, 3.781], [0.563, 5.429, 3.661], [7.482, 3.162, 10.183], [7.763, 5.282, 5.772], [1.829, 8.504, 4.324], [9.168, 10.42, 6.753], [10.859, 7.66, 10.251], [0.053, 9.308, 1.277], [2.37, 5.357, 5.956], [10.316, 3.939, 5.986], [9.299, 4.689, 3.423], [3.287, 5.8, 0.462], [8.5, 6.834, 10.6], [1.49, 2.895, 4.818], [7.764, 9.015, 1.175], [5.462, 3.224, 8.441], [10.387, 1.66, 7.993], [5.441, 8.121, 0.336], [9.765, 4.646, 0.389], [5.848, 10.05, 2.38], [9.834, 4.027, 9.066], [4.118, 7.403, 5.892], [8.126, 2.978, 7.358], [9.618, 1.647, 10.872], [9.275, 8.577, 3.042], [3.023, 0.926, 9.067], [2.895, 8.707, 1.817], [0.836, 0.475, 6.313], [9.755, 6.421, 8.087], [2.53, 8.484, 10.296], [1.175, 10.243, 9.36], [9.334, 0.155, 2.528], [5.862, 5.53, 10.685], [7.894, 2.522, 2.908], [2.373, 11.126, 4.096], [2.482, 2.205, 2.496], [7.74, 8.115, 8.282], [5.012, 5.04, 6.381], [0.057, 10.119, 4.262], [7.544, 9.999, 4.438], [3.151, 4.796, 8.683], [5.436, 7.805, 3.234], [3.849, 3.246, 10.399], [10.605, 2.565, 2.033], [0.74, 9.12, 7.184], [7.141, 5.567, 8.198], [3.837, 3.605, 4.044]], "Ta": [[2.303, 4.847, 4.197], [8.933, 2.364, 9.19], [3.565, 6.109, 7.319], [3.262, 1.699, 4.417], [10.678, 4.644, 1.993], [1.124, 8.261, 9.125], [4.977, 8.839, 7.009], [1.716, 9.827, 5.574], [7.206, 8.791, 3.089], [8.244, 6.832, 6.938], [3.139, 10.404, 9.93], [0.294, 2.474, 6.3], [1.205, 2.019, 1.218], [8.734, 1.499, 1.505], [6.596, 4.037, 7.108], [5.721, 3.707, 10.597], [10.03, 5.73, 9.83], [2.325, 4.544, 10.626], [7.853, 10.178, 8.332], [6.129, 10.179, 0.556]], "Zr": [[3.383, 2.61, 8.139], [8.668, 3.366, 4.908], [9.403, 10.771, 4.67], [1.447, 9.802, 2.552], [10.856, 10.829, 7.97], [9.667, 8.247, 0.868], [5.818, 3.081, 3.232], [9.624, 6.769, 3.911], [6.581, 7.286, 9.884], [4.098, 7.243, 1.705], [5.702, 6.357, 4.675]]}}, "run_times": ["melt and quench on the learned potential PET-MAD-S 1.6 (with VASP's single points, to correct its pressure), 6 runs (96 to 103 atoms): 4,126 to 9,332 s each on 4 vCPUs (AMD EPYC, Intel Xeon).", "r²SCAN+rVV10 relaxation in VASP, 6 runs (96 to 103 atoms): 479 to 1,130 s each on 16 vCPUs (AMD EPYC).", "r²SCAN response to a field in VASP, 4 runs (96 to 103 atoms): 1,550 to 2,889 s each on 16 vCPUs (AMD EPYC, Intel Xeon).", "r²SCAN+rVV10 force constants in VASP, 4 runs (96 to 103 atoms): 409 to 941 s each on 16 vCPUs (AMD EPYC, Intel Xeon).", "r²SCAN+rVV10 elastic constants in VASP, 6 runs (96 to 103 atoms): 674 to 1,618 s each on 16 vCPUs (AMD EPYC, Intel Xeon).", "HSE06 levels in VASP, 4 runs (96 to 103 atoms): 156 to 503 s each on 16 vCPUs (AMD EPYC, Intel Xeon).", "r²SCAN optical spectrum in VASP, 4 runs (96 to 103 atoms): 439 to 1,240 s each on 16 vCPUs (AMD EPYC, Intel Xeon)."]}